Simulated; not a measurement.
{"capacitor": "A film of polar (Pca2₁) Hf₀.₅Zr₀.₅O₂ (111), 8 cation planes thick, at the polar bulk's lattice, between Rh(111) electrodes", "model": "It's a periodic stack at 0 K, which starts as one domain with abrupt, coherent interfaces, though the search may move their outermost anions. One slab of the electrode joins the film's top to the next image's bottom, which shorts the capacitor. The cell's area is 45.3 Å², each plane has 4 of the film's cations, and the electrodes are strained onto it. The alloy is one ordered arrangement, with the same composition in every layer, so its gap can differ from a random alloy's. Unless a change is named, the film starts stoichiometric, with each face ending in a whole plane of O, one for each outermost cation. Its polar axis is at about 55° to its normal. Polarisation is counted from the cubic fluorite's, with every O kept between its two planes of cations.", "method": "Plane-wave PAW DFT in VASP 6.6.1 at 520 eV, with 4 irreducible k-points, Gaussian smearing of 0.15 eV and no spin. For each face the learned potential PET-MAD proposed structures, from a basin-hopping search of the registry and the outermost atoms' places, at one orientation of the electrode. Where it found several low ones, they were ranked by three DFT steps each, in a film of 4 cation planes whose middle was held as in the bulk. The whole stack's atoms and its third cell vector were then relaxed in r²SCAN+rVV10, with PET-MAD proposing the steps. Every other method is a single point on that structure. A barrier is the distance from the Fermi level to the film's band edge, extrapolated to its outermost cations along the straight line of the electrostatic potential at its middle's atoms, whose slope is the field. In a polar (001) fluorite that line is fitted with a tail from each face, which falls to 31% a plane, so its field is the one that the middle would have without the faces' distortions. r²SCAN+rVV10's edges are those of a crystal that repeats the film's middle, on a Γ-centred mesh and without spin–orbit coupling. Each other method's edges are those, moved by its difference from r²SCAN+rVV10 in the bulk. r²SCAN+rVV10, PBEsol, LDA and RPBE, whose gaps are too small, are each self-consistent in the whole stack, as is TASK, whose gap is wider. The values with HSE06's edges keep r²SCAN+rVV10's potential and Fermi level in the stack. The polarisation is the Berry phase of the crystal that repeats the middle, and the displacement field adds the electrons' response to the film's field, by PBEsol's optical permittivity. A layer's offset is null where it lacks a fifth or more of the bulk's anions. A contact is a pair within 1.2 times the sum of its covalent radii, and isn't a bond where anions lie between two metals.", "known_errors": "These ideal interfaces miss our marks against measured ones, which are rough, oxidised and full of defects. Our 52 barriers with HSE06's edges are a mean of 0.6 eV (28%) off, counting three that we couldn't calculate as wholly wrong, and their changes between electrodes 0.47 eV (94%), with 71% of signs right. In GaN the Fermi level always came out too near the valence band, by up to 1.2 eV. In our own tests, HSE06 in the whole stack differed from its edges alone by a mean of 0.15 eV, and by up to 0.7 (25%). An electrode twice as thick moved two stacks' barriers by up to 0.07 eV (3%), and Quantum ESPRESSO matched VASP's PBEsol barriers to a mean of 0.01 eV (under 1%). The barriers' changes on switching also miss our mark. Eight are a mean of 0.7 eV (130%) from measured ones, which is worse than guessing no change. SrRuO₃'s screening length on BaTiO₃ is 2.1 and 3.4 times two measured ones. An electrode twice as thick moved two stacks' changes by 0.05 eV (14 and 10%). Faces of nearly the same energy can have very different barriers, and the search can miss a lower one. Between HfO₂, Hf₀.₅Zr₀.₅O₂ and ZrO₂ on one electrode, beyond the usual shift between those films, 30% of the barriers differed by over 0.25 eV (14% of their mean), and the worst by 2.5 eV, which can reverse the change on switching. So such a difference may come from the face that was found, and not from the film or electrode.", "numerical_checks": "The relaxation took 5 DFT points, and left a largest force of 0.012 eV/Å. A single point with spin ended with no moment over 0.05 µB. A finer k-mesh moves PBEsol's barriers by up to 0.009 eV (0.2% of its gap), and the voltage across the film from 0.099 to 0.096 V (by 3%).", "the_film's_bulk": {"lattice": "stress-free", "atoms_in_its_cell": 12, "that_cell's_r²SCAN+rVV10_edges_A": [5.245, 5.035, 5.057], "angles_deg": [90.0, 90.0, 90.0], "gaps_eV": {"r²SCAN+rVV10": 4.59, "PBEsol": 4.03, "LDA": 3.97, "RPBE": 4.14, "TASK": 5.33, "HSE06": 5.75}, "the_polar_phase's_r²SCAN+rVV10_polarisation_across_the_film_uC_per_cm2": 31.9, "its_PBEsol_optical_permittivity": 5.31}, "the_electrodes": {"crystal": "fcc Rh", "face": "Rh(111)", "r²SCAN+rVV10_bulk_a_b_c_A": [3.795, 3.795, 3.795], "principal_strains_to_fit_the_film_percent": [3.2, 0.5], "atomic_planes": 5, "atoms_in_its_first_plane": {"Rh": 7}}, "on_switching": {"about": "The downward state is the upward one inverted. Each polarity has its own lowest interfaces, so these include any change in their bonding or registry, which a real electrode may not follow. The effective screening length is ε₀ times the barrier's change over the displacement field's, and is negative where that bonding outweighs the imperfect screening.", "either_electrode": {"electron_barrier_with_the_polarisation_pointing_away_less_towards_it_eV": {"r²SCAN+rVV10": -0.11, "PBEsol": -0.1, "LDA": -0.09, "RPBE": -0.1, "TASK": -0.12, "the_methods_agree_in_sign": "yes", "PBEsol_on_a_finer_k-mesh": -0.1}, "r²SCAN+rVV10_effective_screening_length_A": -0.015}}, "polarised_upwards": {"outcome": "It stays polar, with 104% of the bulk's polarisation across its middle.", "between_the_outermost_cation_planes_A": 20.64, "barriers_at_the_bottom_and_top_eV": {"HSE06's edges on r²SCAN+rVV10's line-up": {"for_electrons": [2.49, 2.6], "for_holes": [3.26, 3.15]}, "r²SCAN+rVV10": {"for_electrons": [2.07, 2.18], "for_holes": [2.53, 2.41]}, "PBEsol": {"for_electrons": [1.79, 1.89], "for_holes": [2.23, 2.13]}, "LDA": {"for_electrons": [1.75, 1.84], "for_holes": [2.22, 2.13]}, "RPBE": {"for_electrons": [1.86, 1.96], "for_holes": [2.28, 2.18]}, "TASK": {"for_electrons": [2.46, 2.58], "for_holes": [2.86, 2.74]}, "PBEsol_on_a_finer_k-mesh": {"for_electrons": [1.8, 1.9], "for_holes": [2.22, 2.12]}}, "upward_field_in_the_film_MV_per_cm": {"r²SCAN+rVV10": 0.6, "PBEsol": 0.5, "LDA": 0.5, "RPBE": 0.5, "TASK": 0.6}, "r²SCAN+rVV10_in_the_middle": {"upward_polarisation_of_its_structure_at_no_field_uC_per_cm2": 33.1, "upward_displacement_field_uC_per_cm2": 33.3, "strain_across_the_film_percent": 0.0}, "r²SCAN+rVV10_cation_planes_from_the_bottom": {"height_A": [0.0, 2.96, 5.91, 8.86, 11.81, 14.76, 17.71, 20.64], "cations'_offset_above_their_layer's_anions_A": [0.14, 0.18, 0.17, 0.17, 0.17, 0.17, 0.17, 0.23], "that_offset_in_the_bulk_A": [0.17, 0.17, 0.17, 0.17, 0.17, 0.17, 0.17, 0.17], "states_at_the_Fermi_level_per_eV_and_cation": [0.05, 0.003, 0.00013, 8.8e-06, 1e-05, 0.0002, 0.0043, 0.078], "nearest_phase_of_each_layer": ["polar upwards", "polar upwards", "polar upwards", "polar upwards", "polar upwards", "polar upwards", "polar upwards", "polar upwards, but distorted"], "cations'_mean_Bader_charge_e": [2.59, 2.67, 2.67, 2.67, 2.67, 2.67, 2.67, 2.54]}, "r²SCAN+rVV10_interfaces": {"bottom": {"outermost_cations_to_the_electrode's_first_plane_A": 2.87, "that_plane's_buckling_A": 0.13, "outermost_non-metals'_heights_beyond_those_cations_A": {"O": [0.73, 0.74, 0.82, 0.98]}, "contacts_from_the_film_to_the_electrode": [{"pair": "O–Rh", "per_nm2": 11.0, "shortest_and_mean_A": [1.97, 2.19]}, {"pair": "Zr–Rh", "per_nm2": 17.7, "shortest_and_mean_A": [2.93, 3.45]}, {"pair": "Hf–Rh", "per_nm2": 15.5, "shortest_and_mean_A": [2.94, 3.39]}], "Bader_charge_of_the_electrode's_nearer_half_e_per_nm2": 0.93, "outermost_non-metals'_mean_Bader_charges_e": {"O": -1.23}, "search": "PET-MAD relaxed 192 structures, and DFT tried 3. In J/m² over the chosen one they had 0.00, 0.00, 0.14 in r²SCAN+rVV10, roughly, and 0.00, 0.00, 0.11 on PET-MAD."}, "top": {"outermost_cations_to_the_electrode's_first_plane_A": 2.74, "that_plane's_buckling_A": 0.18, "outermost_non-metals'_heights_beyond_those_cations_A": {"O": [-0.24, 0.62, 0.73, 0.78]}, "contacts_from_the_film_to_the_electrode": [{"pair": "O–Rh", "per_nm2": 6.6, "shortest_and_mean_A": [2.02, 2.06]}, {"pair": "Zr–Rh", "per_nm2": 17.7, "shortest_and_mean_A": [2.87, 3.35]}, {"pair": "Hf–Rh", "per_nm2": 13.3, "shortest_and_mean_A": [2.91, 3.24]}], "Bader_charge_of_the_electrode's_nearer_half_e_per_nm2": -1.14, "outermost_non-metals'_mean_Bader_charges_e": {"O": -1.25}, "search": "PET-MAD relaxed 192 structures, and DFT tried 4. In J/m² over the chosen one they had 0.00, 0.06, 0.10, 0.11 in r²SCAN+rVV10, roughly, and 0.00, 0.01, 0.12, 0.16 on PET-MAD."}}, "r²SCAN+rVV10_structure": {"formula": "O64Hf16Zr16Rh35", "cell_A": [[-3.486, 6.227, 0.0], [-7.27, 0.0, 0.0], [1.741, 1.527, 34.902]], "only_these_atoms_are_printed": "those from 0.7 Å inside the outermost cations' planes to 3.7 Å outside", "atoms_x_y_z_A": "Rh -7.75 4.74 -2.94; Rh -5.68 2.99 -2.94; Rh -3.67 1.21 -2.93; Rh -8.34 2.04 -2.85; Rh -6.22 0.38 -2.83; Rh -3.13 3.88 -2.82; Rh -5.17 5.61 -2.81; O -7.75 4.45 -0.98; O -1.05 1.61 -0.82; O -5.59 1.08 -0.74; O -3.25 4.19 -0.73; O -5.42 5.33 -0.37; Hf -3.49 6.19 -0.11; Zr -5.15 3.18 -0.07; Zr -7.30 6.21 -0.01; Hf -8.90 3.23 0.19; O -3.46 2.01 0.53; O -8.47 3.52 20.07; O -4.80 1.55 20.40; Hf -2.90 2.29 20.49; Zr -6.68 2.29 20.66; Hf -4.55 5.62 20.70; Zr -8.00 5.53 20.71; O -6.19 4.37 21.26; O -9.90 5.94 21.37; O -1.23 1.41 21.42; Rh -5.57 4.70 23.27; Rh -3.51 2.95 23.34; Rh -10.14 5.63 23.37; Rh -4.08 0.32 23.39; Rh -1.47 1.21 23.41; Rh -8.15 3.86 23.43; Rh -6.09 2.10 23.46"}}, "run_times": ["r²SCAN+rVV10 relaxation of the film's bulk crystal in VASP (12 atoms): 830 s on 32 vCPUs (AMD EPYC).", "r²SCAN+rVV10, PBEsol, LDA, RPBE, TASK band edges of the film's bulk crystal in VASP (12 atoms): 117 s on 32 vCPUs (AMD EPYC).", "HSE06 band edges of the film's bulk crystal in VASP (12 atoms): 3,415 s on 32 vCPUs (AMD EPYC).", "r²SCAN+rVV10 Berry phases and PBEsol optical permittivity of the film's bulk crystal in VASP (12 atoms): 938 s on 32 vCPUs (AMD EPYC).", "r²SCAN+rVV10 relaxation of an electrode's bulk crystal in VASP (4 atoms): 387 s on 16 vCPUs (AMD EPYC).", "search for an interface's structure with the learned potential PET-MAD, 2 runs (71 atoms): 302 to 363 s each on 32 vCPUs (AMD EPYC).", "first relaxation of a capacitor with the learned potential PET-MAD, 7 runs (83 to 131 atoms): 12 to 28 s each on 8 vCPUs (AMD EPYC, Intel Xeon).", "r²SCAN+rVV10 relaxation of a capacitor in VASP, with steps from PET-MAD, 7 runs (83 to 131 atoms): 942 to 3,295 s each on 32 vCPUs (AMD EPYC, Intel Xeon).", "r²SCAN+rVV10 single point of a capacitor in VASP, with Bader charges by critic2 (131 atoms): 1,802 s on 32 vCPUs (AMD EPYC).", "PBEsol, LDA, RPBE single points of a capacitor in VASP (131 atoms): 1,159 s on 32 vCPUs (AMD EPYC).", "PBEsol single point of a capacitor in VASP (131 atoms): 1,693 s on 32 vCPUs (AMD EPYC).", "r²SCAN+rVV10 single point of a capacitor with spin in VASP (131 atoms): 3,501 s on 32 vCPUs (Intel Xeon).", "TASK single point of a capacitor in VASP (131 atoms): 1,439 s on 32 vCPUs (AMD EPYC).", "r²SCAN+rVV10 band edges and Berry phase of a crystal that repeats the film's middle in VASP (12 atoms): 119 s on 32 vCPUs (AMD EPYC)."]}